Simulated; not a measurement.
{"formula": "SrTa2F11", "space_group": "Ibam", "property": "relaxed structure and formation energy", "method": {"name": "r²SCAN", "program": "dft", "known_error": "On oxides and halides in our tests, it missed measured formation enthalpies by 0.07 eV per atom and volumes by 1% on average. Its competing phases and elements may have used any of our builds. Put on one zero, their energies agreed within 0.13 meV per atom in nine of ten, but about one magnetic run in fifty ended in another state."}, "notes": ["The values with spin–orbit coupling rest on a further run, with no atom moved and the spins started along c. All the others leave it out.", "The hull is built from a list of measured and predicted phases of these elements, in the same method. Most of those were relaxed by a learned potential and then loosely by DFT, which in a few left the potential's cell as it was.", "In our tests the cohesive energies of 22 transition metals missed by 0.4 eV per atom on average, and a compound carries its elements' errors in proportion.", "A label such as F1 counts that element's sites, in the structure's order.", "The formation energy is relative to fcc Sr (ferromagnetic in r²SCAN, unlike the real metal; the moments lower that metal by about 8 meV per Sr atom), bcc Ta and F₂ molecules.", "Our list of phases has no other structure of this formula, so none was compared.", "Without a U, r²SCAN can turn an insulating oxide or halide with moments into a metal.", "r²SCAN can give a metal moments that are too large, or that the real one lacks, and can choose the wrong order."], "caution": "Some of these results are doubtful; see the notes after them.", "values": {"formation_energy_eV_per_atom": -3.591, "energy_above_hull_meV_per_atom": 59, "cohesive_energy_eV_per_atom": 5.55, "band_gap_eV": 0.0, "states_at_fermi_level_per_eV_per_atom": 0.06, "unenhanced_sommerfeld_coefficient_mJ_per_K2_per_mol_of_atoms": 0.15, "density_g_per_cm3": 5.09, "volume_Å3_per_atom": 15.35, "magnetic_order": "ferromagnetic", "kind_of_order_is_decided_in_this_method": false, "net_moment_μB_per_formula_unit": 1.0, "formation_energy_with_spin_orbit_eV_per_atom": -3.589, "band_gap_with_spin_orbit_eV": 0.0, "states_at_fermi_level_with_spin_orbit_per_eV_per_atom": 0.07, "dimensions_of_bonding": 3, "is_polar": false, "nearest_neighbours_Å": {"Ta–F": 1.94, "Sr–F": 2.47}, "neighbours": {"Sr": "8 F (4 at 2.47 and 4 at 2.50 Å) [SrF₈ square antiprism]", "Ta": "7 F at 1.94 to 2.08 Å", "F1": "2 Ta at 2.06 Å (180° apart)", "F2": "2 Ta at 2.06 and 2.08 Å (160° apart)", "F3": "1 Ta at 1.94 Å and 1 Sr at 2.47 Å", "F4": "1 Ta at 1.95 Å and 1 Sr at 2.50 Å"}, "lowest_mixture_of_other_formulas": [{"formula": "SrTaF7", "space_group": "P2_1/m", "share_of_atoms": 0.643, "formation_energy_eV_per_atom": -3.828, "structure_is_from": "the Materials Project"}, {"formula": "TaF5", "space_group": "C2/m", "share_of_atoms": 0.343, "formation_energy_eV_per_atom": -3.468, "structure_is_from": "the Materials Project"}, {"formula": "Ta", "space_group": "P-42_1m", "share_of_atoms": 0.014, "formation_energy_eV_per_atom": -0.01, "lies_below_the_elements_reference": true, "structure_is_from": "the Materials Project"}], "energy_above_that_mixture_meV_per_atom": 59}, "structure": {"cell": {"a": 7.664, "b": 9.99, "c": 11.226}, "sites": [["Sr", "4a", 0, 0, 0.25], ["Ta", "8j", 0.1314, 0.3202, 0], ["F", "4d", 0.5, 0, 0], ["F", "8j", 0.1358, 0.7169, 0], ["F", "16k", 0.0965, 0.1922, 0.128], ["F", "16k", 0.2445, 0.076, 0.3803]], "relaxed_in": "r²SCAN", "before_relaxation": {"source": "a guess, made by putting other elements into a known structure and scaling its cell", "space_group": "Ibam", "cell": {"a": 8.117, "b": 10.073, "c": 10.95}, "sites": [["Sr", "4a", 0, 0, 0.25], ["Ta", "8j", 0.1471, 0.3186, 0], ["F", "4d", 0.5, 0, 0], ["F", "8j", 0.1302, 0.715, 0], ["F", "16k", 0.0949, 0.1865, 0.1352], ["F", "16k", 0.2328, 0.0753, 0.3695]]}}, "notes_on_the_results": {"notes": ["DFT reaches this structure both by itself and after a learned potential has taken the relaxation's first steps. No distortion of lower symmetry was looked for, except any that an order of spins or orbitals brings, so the crystal may be unstable against one.", "The states at the Fermi level are averaged over about 0.1 eV. Its bands overlap so little that this average may be what gives it most of them, so they and the Sommerfeld coefficient are only rough.", "Through its 8 F, Sr shares corners with 8 Ta. Through its 7 F, Ta shares corners with 4 Sr and 3 Ta.", "The magnetic order is undecided, since the lowest states are too close to rank with confidence.", "Any gap is under 0.05 eV, as the valence and conduction bands touch or nearly do.", "With spin–orbit coupling it has no gap, as the valence and conduction bands, of both spins together, touch. Without it there is none, as they touch."]}, "run_times": {"relaxation_and_ground_state": ["The learned potential PET-MAD, first guess at the structure, which DFT may not use (28 atoms): 19 s on 4 vCPUs (AMD EPYC).", "r²SCAN single point, 3 runs (28 atoms): from 13 s (45 k-points, light settings) to 29 s (3×3×3 k-mesh, spin-polarised) on 4 vCPUs (AMD EPYC), summing to 70 s.", "r²SCAN single point, 12 runs (spin-polarised): from 9 s (28 atoms, 45 k-points, light settings) to 66 s (56 atoms, 128 k-points) on 16 vCPUs (AMD EPYC), summing to 4.1 min.", "r²SCAN relaxation, 2 runs (28 atoms, spin-polarised, 6 steps): 20 s (96 k-points) and 21 s (45 k-points) on 16 vCPUs (AMD EPYC).", "r²SCAN single point with band energies, 3 runs (28 atoms, 256 k-points, spin-polarised): from 32 s (bands at 8 k-points) to 62 s (bands at 103 k-points) on 16 vCPUs (AMD EPYC), summing to 2.3 min.", "r²SCAN single point with density of states (28 atoms, 45 k-points, 360-point k-mesh for the density of states, spin-polarised): 39 s on 16 vCPUs (AMD EPYC).", "r²SCAN+SOC single point with density of states (28 atoms, 45 k-points, 360-point k-mesh for the density of states): 6.5 min on 16 vCPUs (AMD EPYC).", "r²SCAN+SOC single point with band energies (28 atoms, 45 k-points, bands at 14 k-points): 55 s on 16 vCPUs (AMD EPYC).", "Together these used 4.1 vCPU-hours."]}}